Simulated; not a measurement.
{"formula": "KSrCuI4", "space_group": "P2_1/m", "property": "orbital make-up of the electronic states", "method": {"name": "r²SCAN+rVV10, with Löwdin's projections of the states", "program": "our DFT code", "known_error": "In our tests on 61 crystals, our DFT code and VASP agreed within 0.05 eV on a centre and 1 point on a share nine times in ten, but another choice of orbitals often changes a share by 10 to 60% of itself, and typically moves a centre by 0.1 eV, or by 0.3 for an early metal's d and 0.7 for a metal's p."}, "notes": ["Our DFT code projects the states on free atoms' orbitals, made orthogonal by Löwdin's method, and our own script averages over energy, so counts and shares are approximate.", "A shell's centre is the mean energy of the middle 80% of its filled states, over all its element's atoms, and its marks are the means around their 10% and 90% points. Its count includes its share of the bonds, so a formally empty shell has one too.", "Energies are from the valence-band top, and states are counted down to −12 eV, or −17 for K 3p and I 5p. A shell may have gaps between its marks, so its centre is a mean and needn't be a level. Weight in a distant band can pull a mark far out, and the centre too.", "The shares of the highest filled and the lowest empty state are means over any states that are degenerate with them. Those within 0.3 eV can differ, since a flatter band nearby can outweigh that state.", "The empty d shell of Sr is projected on for the shares, and not for the counts.", "The d shell of Sr is wide enough to take in part of the neighbours' states, so its weight in the filled states can be too high.", "These states are calculated without spin–orbit coupling, which would split I 5p.", "The remaining notes are on the crystal's structure and ground state.", "r²SCAN binds monovalent Cu in halides too weakly against divalent Cu and the metal, by 0.3 to 0.5 eV for each Cu atom in our tests against measurement. So it makes the real CuCl, CuBr and CuI unstable, and halides with less Cu too stable.", "r²SCAN+rVV10 puts Cu's and Ag's filled d levels too high, so such a compound's gap is typically 1 to 2 eV too narrow, and can close."], "caution": "Some of these results are doubtful; see the notes after them.", "structure": {"cell": {"a": 7.327, "b": 7.915, "c": 9.401, "beta": 108.4}, "sites": [["K", "2e", 0.2267, 0.25, 0.0525], ["Sr", "2e", 0.2333, 0.25, 0.5601], ["Cu", "2e", 0.771, 0.25, 0.6827], ["I", "2e", 0.567, 0.25, 0.4019], ["I", "2e", 0.5865, 0.25, 0.8764], ["I", "4f", 0.01, 0.5062, 0.7332]], "relaxed_in": "r²SCAN+rVV10", "starting_structure": "a calculated one from the Alexandria database"}, "values": {"filled_shells": {"K 3p": {"electrons_per_atom": 6.0, "centre_eV": -14.04, "lower_mark_eV": -14.1, "upper_mark_eV": -14.0}, "Cu 3d": {"electrons_per_atom": 9.9, "centre_eV": -0.99, "lower_mark_eV": -2.7, "upper_mark_eV": -0.3}, "I 5p": {"electrons_per_atom": 5.6, "centre_eV": -2.54, "lower_mark_eV": -3.8, "upper_mark_eV": -0.9}}, "shares_within_0.3_eV_of_the_valence_band_top_percent": {"Cu 3d": 58, "I 5p": 39, "Sr 4d": 1, "the rest": 2}, "shares_within_0.3_eV_of_the_conduction_band_bottom_percent": {"Sr 4d": 52, "I 5p": 4, "Cu 3d": 1, "the rest": 43}, "shares_of_the_highest_filled_state_percent": {"Cu 3d": 54, "I 5p": 44, "the rest": 1}, "shares_of_the_lowest_empty_state_percent": {"Sr 4d": 63, "I 5p": 2, "Cu 3d": 1, "the rest": 34}}, "ground_state": {"method": "r²SCAN+rVV10", "program": "our DFT code", "energy_above_hull_meV_per_atom": 28, "magnetic_order": "none"}, "notes_on_the_results": {"notes": ["The highest energy at which K 3p holds most of the states is −13.99 eV, and the next band begins 0.85 eV above that.", "The rest of the states lies in shells that aren't named, such as most elements' outer s, or in no orbital, as between the atoms. At the conduction-band bottom it is so large that the named shells are a poor description. Most metals' empty p shells aren't projected on, so their neighbours' counts and shares take in part of that weight."]}, "run_times": {"this_property": ["Our DFT code, r²SCAN+rVV10 single point with density of states, 2 runs (14 atoms, 48 k-points, 392-point k-mesh for the density of states): 65 s to 2.1 min each on 16 vCPUs (Intel Xeon).", "Of these, the runs added for the analysis of the shells (methods run: r²SCAN+rVV10) used 17 vCPU-minutes.", "Of these, the runs added for the analysis of the band edges (methods run: r²SCAN+rVV10) used 34 vCPU-minutes.", "A calculation may also rest on runs that weren't added for it."]}}